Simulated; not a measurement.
{"step": "NH3* → NH2* + H*", "covered_by": "PhEt*, 2 in the cell, or 1.1 a nm²", "abbreviations": {"PhEt": "ethylbenzene, C8H10"}, "face": "Mo(110)", "about": "Part of a network of reactions for the thermal atomic layer deposition of Mo on itself. The slab was cut from the crystal at rev-vdW-DF2's lattice (a = 3.149 Å), and is 6.7 Å thick, with its lowest 50% of atoms held. In rev-vdW-DF2's tests of this slab with Cl, CO and an adatom, a finer k-mesh than the energies' moved an energy of adsorption by up to 0.03 eV (1.5%), a wider cell (where the site was the same) by 0.02 eV (0.8%), and more held layers by 0.02 eV (0.9%), where the percentages are of those energies' mean size. ", "method": "Plane-wave PAW DFT in our DFT code. rev-vdW-DF2 made the structures and vibrations, from starts that learned potentials proposed, and r²SCAN+rVV10, optB88-vdW and RPBE are single points on those structures. optB88-vdW is close kin to rev-vdW-DF2, so their agreement shows little. RPBE has no dispersion, so it binds large fragments too weakly, to the slab and to each other. A star marks what is adsorbed. Energies are electronic, with no zero-point energy unless they say so. PET-MAD ran with D3 dispersion. The slab is Mo100, with its lowest 50 atoms held, in a cell of 1.75 nm² by 25 Å, with a dipole correction. Its k-mesh is 2×2 shifted for structures and 3×3 for energies, which are extrapolated from a Gaussian smearing of 0.2 eV. Each energy had a search for lower electronic states. rev-vdW-DF2's also tested for a magnet, and the other methods have spin only where it found one. In a bond or a structure the slab's atoms are marked (s) and the layer's (l), and z is from the slab's highest atom under the layer alone. Atoms count as bonded within 1.22 times the sum of their covalent radii plus 0.1 Å, and hollows of different stacking aren't told apart. Wavenumbers are with the slab held still, so by the reduced mass the stretch of a bond to one of its atoms is too low, by up to about half where that atom is much the lighter. The layer is held still too, so the stretch of a heavy atom's bond to one of its light atoms can be several times too low. The layer's copies are spectators, and whatever the equation names is added to them. Every structure has that same count, which stay whole on the slab but are arranged anew, and its energy is taken against the layer alone, as its own search arranged it, which needn't be the lowest way. What is added can squeeze the spectators into the rest of a small cell, which can cost more than on a wide face at this coverage. Only a metal atom that is added, bare or in a complex, may bond to spectators, and not if one of its ligands is their like. Any other bond to one counts as another species, and so as another step. Whether such a layer would form, or last at a process's temperature, isn't tested here. Each reactant and product is at its lowest found, in a cell of its own with the whole layer.", "the_layer_alone_in_rev-vdW-DF2": {"copies_by_their_bonds": {"C to 1 Mo (×3); C to 2 Mo (×2); C to 3 Mo": 2}}, "search": "The learned potential PET-MAD began 18 scans and 40 guesses with the bonds half made, tried tops in 96 further arrangements of the spectators, and refined the lowest. DFT tried 3 of its lowest paths, and a lower one may exist. Moves between sites, of the spectators too, are taken to be faster than the step.", "known_errors": ["Against 15 barriers of small molecules on Ru, Rh, Ir and NiAl, derived from measurements (three are those of functionals that match molecular beams, one of them RPBE), the mean absolute error was 0.41 eV (46% of the mean size) in rev-vdW-DF2, 0.50 (55%) in r²SCAN+rVV10, 0.35 (39%) in optB88-vdW and 0.16 (18%) in RPBE. On average rev-vdW-DF2 put the 7 from the gas 0.56 eV (77%) too low, the 5 splittings on the surface 0.29 eV (31%) too low and the 3 recombinations 0.28 eV (22%) too high. In rev-vdW-DF2, 29 differences between them of over 0.2 eV (0.87 on average) were 58% off, and 86% had the right sign. So rev-vdW-DF2 missed our pass mark (0.2 eV and 25%, with differences under 50% off and 85% right in sign). RPBE met it. Trends between faces are barely tested. No measured case had a halogen, a precursor or a large ligand, or was on Mo or a silicide.", "That check is of clean faces. Among spectators only two values were checked, water's binding among O on Ru and CO's barrier to burning among O on Rh (with 0.44 of a layer, against the measured 0.5), and the mean absolute error was 0.18 eV (20% of the mean size) in rev-vdW-DF2, 0.33 (37%) in r²SCAN+rVV10, 0.18 (21%) in optB88-vdW and 0.27 (30%) in RPBE. These are too few for a pass.", "A lower arrangement may exist. A fragment that is no step's reactant has seldom had such a start.", "Of 161 random states and tops on covered faces, a search twice as long from another seed found one lower by over 0.1 eV for 29 (18%), by 1.12 eV at most, and only a higher one for 25. It found one for 1 of the 2 that had none.", "In 14 random cases with no spin in the narrower cells, VASP's r²SCAN+rVV10 gave the saddles' heights over their two ends within 0.008 eV of this program's on average (1.0% of their mean size), and 0.04 eV at worst."], "outcome": "The top is a saddle that was converged on DFT's forces, with a negative curvature along its mode. DFT relaxations from its two sides gave the structures before and after it. Those could stop at 0.05 eV/Å, so either may be a shelf and no true minimum.", "top_above_the_reactants_eV": {"covered": {"rev-vdW-DF2": 0.76, "r²SCAN+rVV10": 0.77, "optB88-vdW": 0.82, "RPBE": 0.92, "range": "0.16 eV, 20% of their mean size (0.06 eV without RPBE)"}, "clean": {"rev-vdW-DF2": 0.76, "r²SCAN+rVV10": 0.78, "optB88-vdW": 0.82, "RPBE": 0.92}}, "top_above_the_free_molecule_eV": {"covered": {"rev-vdW-DF2": -0.26, "r²SCAN+rVV10": -0.33, "optB88-vdW": -0.21, "RPBE": 0.35, "range": "0.68 eV, 237% of their mean size (0.12 eV without RPBE)", "signs": "differ, but only by RPBE's"}, "clean": {"rev-vdW-DF2": -0.35, "r²SCAN+rVV10": -0.44, "optB88-vdW": -0.3, "RPBE": 0.26}}, "top_above_the_products_eV": {"covered": {"rev-vdW-DF2": 1.64, "r²SCAN+rVV10": 1.74, "optB88-vdW": 1.66, "RPBE": 1.6, "range": "0.14 eV, 8% of their mean size (0.10 eV without RPBE)"}, "clean": {"rev-vdW-DF2": 1.59, "r²SCAN+rVV10": 1.68, "optB88-vdW": 1.64, "RPBE": 1.57}}, "reaction_energy_eV": {"covered": {"rev-vdW-DF2": -0.87, "r²SCAN+rVV10": -0.97, "optB88-vdW": -0.85, "RPBE": -0.68, "range": "0.29 eV, 34% of their mean size (0.12 eV without RPBE)", "signs": "agree"}, "clean": {"rev-vdW-DF2": -0.83, "r²SCAN+rVV10": -0.9, "optB88-vdW": -0.82, "RPBE": -0.65}}, "rise_of_the_top_from_the_clean_face_eV": {"rev-vdW-DF2": 0.1, "r²SCAN+rVV10": 0.11, "optB88-vdW": 0.1, "RPBE": 0.09, "range": "0.02 eV, of values near zero (0.01 eV without RPBE)", "signs": "agree"}, "rates": {"about": "By transition-state theory, at kT/h over the highest in free energy of the top and the two sides, with no tunnelling, diffusion or count of equivalent paths. Where two fragments meet, a constant is per site, and is to be multiplied by both coverages. The adsorbate's atoms vibrate harmonically on a rigid slab, with imaginary modes and those under 50 cm⁻¹ raised to that, which understates the entropy of what is loosely bound. They leave out the layer's own vibrations and the entropy of its arrangements.", "°C": [200, 300, 400], "forward": {"rev-vdW-DF2_zero_point_change_to_the_top_eV": -0.18, "rev-vdW-DF2_prefactor_over_the_top_at_300_°C_per_s": "9.6e+11", "log10_rate_constant_per_s": {"rev-vdW-DF2": [5.8, 6.9, 7.7], "r²SCAN+rVV10": [5.7, 6.9, 7.6], "optB88-vdW": [5.2, 6.4, 7.3], "RPBE": [4.1, 5.5, 6.5], "range": [1.7, 1.4, 1.2], "range_without_RPBE": [0.6, 0.5, 0.4]}}, "backward": {"rev-vdW-DF2_zero_point_change_to_the_top_eV": -0.04, "rev-vdW-DF2_prefactor_over_the_top_at_300_°C_per_s": "1.5e+13", "log10_rate_constant_per_s": {"rev-vdW-DF2": [-4.0, -0.9, 1.2], "r²SCAN+rVV10": [-5.0, -1.8, 0.5], "optB88-vdW": [-4.2, -1.2, 1.0], "RPBE": [-3.6, -0.6, 1.5], "range": [1.4, 1.2, 1.0], "range_without_RPBE": [1.0, 0.9, 0.7]}}, "from_the_gas": {"about": "Of an ideal gas that is trapped at every collision, and then either leaves or takes this step, on 15 sites a nm². It assumes a free way to where the path begins, which may be a ready hole in the layer, so the real chance may be orders of magnitude lower.", "collisions_per_site_and_s_at_10_Pa": [20000.0, 18000.0, 16000.0], "log10_chance_per_collision_if_the_way_in_is_free": {"rev-vdW-DF2": [-0.1, -0.3, -0.6], "r²SCAN+rVV10": [0.0, -0.1, -0.3], "optB88-vdW": [-0.3, -0.6, -0.9], "RPBE": [-6.0, -5.4, -5.0], "range": [6.0, 5.3, 4.7], "range_without_RPBE": [0.3, 0.5, 0.6]}}}, "in_rev-vdW-DF2": {"apart": {"NH3*": "N to 1 Mo", "H*": "H to 3 Mo", "NH2*": "N to 2 Mo"}, "along_the_path": {"before": {"eV_against_the_top_on_the_structures_mesh": -0.77, "parting_N1–H4_Å": 1.03, "bonded": "N to 1 Mo"}, "top": {"eV_against_the_top_on_the_structures_mesh": 0.0, "parting_N1–H4_Å": 1.33, "bonded": "N to 2 Mo; H to 1 Mo"}, "after": {"eV_against_the_top_on_the_structures_mesh": -1.47, "parting_N1–H4_Å": 2.4, "bonded": "N to 2 Mo; H to 3 Mo"}}, "at_the_top": {"bonds_to_the_slab_Å": {"N1–Mo(s)": [2.24, 2.41], "H4–Mo(s)": [1.93]}, "own_bonds_Å": {"N1–H2": 1.03, "N1–H3": 1.03, "N1–H4": 1.33}, "bader_charge_e": -0.34, "bader_charges_e": {"N1": -1.12, "H2": 0.37, "H3": 0.37, "H4": 0.05}, "work_function_eV": {"the_layer_alone": 3.9, "with_it": 3.66}, "wavenumbers_cm-1": "1298i 153 225 368 425 544 788 988 1411 1549 3273 3361", "to_the_nearest_spectators_Å": ["H4–H(l) 2.45", "H3–H(l) 4.76"], "structure_Å": "N1 0.00 0.00 1.79; H2 -0.57 -0.64 2.36; H3 0.69 0.44 2.41; H4 -1.08 0.72 1.48; Mo(s) 0.75 -1.07 -0.03; Mo(s) -0.24 1.46 -0.11; H(l) -3.29 1.52 2.13; H(l) 1.79 5.07 2.42"}}, "notes": ["Some of the clean face's values are from a cell of another width."], "doubts": ["The barrier to getting through the layer from the gas has no estimate here, and may be what limits this step."], "run_times": ["a search for a fragment's layers with the learned potential PET-MAD (226 atoms): 3,383 s on 16 vCPUs (AMD EPYC).", "anneals by molecular dynamics, and relaxations with a learned potential, and not DFT (136 atoms): 85 s on one shared H100.", "relaxations with a learned potential, and not DFT (136 atoms): 2 s on one shared H100.", "rev-vdW-DF2 relaxation of a slab in our DFT code, 4 runs (136 atoms): 460 to 673 s each on 16 vCPUs (AMD EPYC).", "a run of our DFT code that needed more memory (136 atoms): 284 s on 16 vCPUs (AMD EPYC).", "rev-vdW-DF2 single point on a slab in our DFT code, with a search for lower electronic states (136 atoms): 433 s on 32 vCPUs (Intel Xeon).", "a search for a fragment's poses with the learned potential PET-MAD (104 atoms): 131 s on 16 vCPUs (Intel Xeon).", "a search for a step's saddles with the learned potential PET-MAD, 2 runs (104 to 140 atoms): 1,687 to 2,113 s each on 16 vCPUs (AMD EPYC).", "a search for a fragment's poses among spectators with the learned potential PET-MAD (140 atoms): 256 s on 16 vCPUs (AMD EPYC).", "rev-vdW-DF2 search for a saddle and its ends in our DFT code, with the learned potential PET-MAD choosing the steps (140 atoms): 2,498 s on 16 vCPUs (AMD EPYC).", "rev-vdW-DF2 single point on a slab in our DFT code, with a search for lower electronic states, 3 runs (136 to 140 atoms): 87 to 907 s each on 16 vCPUs (AMD EPYC, Intel Xeon).", "r²SCAN+rVV10 single point on a slab in our DFT code, with a search for lower electronic states, 2 runs (136 to 140 atoms): 311 to 457 s each on 16 vCPUs (AMD EPYC).", "optB88-vdW single point on a slab in our DFT code, with a search for lower electronic states, 2 runs (136 to 140 atoms): 118 to 336 s each on 16 vCPUs (AMD EPYC, Intel Xeon).", "RPBE single point on a slab in our DFT code, with a search for lower electronic states, 2 runs (136 to 140 atoms): 111 s each on 16 vCPUs (AMD EPYC).", "rev-vdW-DF2 force constants of an adsorbate by finite differences in our DFT code (140 atoms): 1,127 s on 16 vCPUs (Intel Xeon)."]}